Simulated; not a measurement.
{"formula": "Zr2ON2", "space_group": "P1", "property": "electric field gradients and quadrupole couplings", "method": {"name": "r²SCAN", "program": "dft", "known_error": "In our tests on 74 crystals, 83 quadrupole couplings of various elements lay typically 10% from the measured ones, and within 25% four times in five, though small ones can be far off."}, "notes": ["The gradients are for atoms at rest. Vzz is the tensor's principal value of largest size. A coupling is the size of eQVzz/h, for the isotope's tabulated quadrupole moment Q (Stone, IAEA, INDC(NDS)-0833, 2021). A site's number counts its element's sites in the structure's order.", "The remaining notes are on the crystal's structure and ground state.", "The gap in r²SCAN is typically 20 to 30% too narrow, by our tests."], "caution": "Some of these results are doubtful; see the notes after them.", "structure": {"cell": {"a": 8.777, "b": 8.786, "c": 8.788, "alpha": 109.71, "beta": 109.34, "gamma": 109.31}, "sites": [["Zr", "1a", 0, 0, 0], ["Zr", "1a", 0.004, 0.5099, 0.4992], ["Zr", "1a", 0.0351, 0.2796, 0.8207], ["Zr", "1a", 0.2225, 0.2493, 0.5355], ["Zr", "1a", 0.2473, 0.0359, 0.7747], ["Zr", "1a", 0.2605, 0.5412, 0.2873], ["Zr", "1a", 0.2934, 0.8271, 0.0347], ["Zr", "1a", 0.4725, 0.7924, 0.7537], ["Zr", "1a", 0.5028, 0.5677, 0.0658], ["Zr", "1a", 0.5109, 0.0701, 0.5654], ["Zr", "1a", 0.5504, 0.2949, 0.3203], ["Zr", "1a", 0.7196, 0.7535, 0.5402], ["Zr", "1a", 0.7482, 0.0362, 0.2739], ["Zr", "1a", 0.7692, 0.5461, 0.7876], ["Zr", "1a", 0.8046, 0.3288, 0.043], ["Zr", "1a", 0.9827, 0.7977, 0.2549], ["O", "1a", 0.2481, 0.5767, 0.0516], ["O", "1a", 0.2707, 0.5037, 0.5233], ["O", "1a", 0.2894, 0.0822, 0.0554], ["O", "1a", 0.4822, 0.3186, 0.5484], ["O", "1a", 0.5314, 0.0742, 0.8361], ["O", "1a", 0.7137, 0.5313, 0.0163], ["O", "1a", 0.7709, 0.8107, 0.3301], ["O", "1a", 0.9903, 0.2842, 0.5591], ["N", "1a", 0.0227, 0.2704, 0.0589], ["N", "1a", 0.0301, 0.5844, 0.2988], ["N", "1a", 0.0311, 0.7632, 0.0247], ["N", "1a", 0.2155, 0.769, 0.7521], ["N", "1a", 0.2292, 0.9983, 0.5159], ["N", "1a", 0.3027, 0.3142, 0.8199], ["N", "1a", 0.4821, 0.4921, 0.2687], ["N", "1a", 0.4941, 0.8111, 0.5163], ["N", "1a", 0.5171, 0.032, 0.3188], ["N", "1a", 0.5308, 0.7978, 0.016], ["N", "1a", 0.7239, 0.777, 0.799], ["N", "1a", 0.7433, 0.262, 0.2359], ["N", "1a", 0.7876, 0.2981, 0.7713], ["N", "1a", 0.7993, 0.5456, 0.5578], ["N", "1a", 0.9843, 0.0045, 0.7354], ["N", "1a", 0.9974, 0.0536, 0.2566]], "relaxed_in": "r²SCAN", "starting_structure": "a calculated one from the Materials Project"}, "values": {"sites": {"Zr1": {"Vzz_1e21_V_per_m2": 8.31, "asymmetry": 0.8, "isotope": "91Zr", "quadrupole_coupling_size_MHz": 35.4, "highest_NQR_line_MHz": 9.66}, "Zr2": {"Vzz_1e21_V_per_m2": 7.75, "asymmetry": 0.77, "isotope": "91Zr", "quadrupole_coupling_size_MHz": 33.0, "highest_NQR_line_MHz": 9.07}, "Zr3": {"Vzz_1e21_V_per_m2": -10.2, "asymmetry": 0.84, "isotope": "91Zr", "quadrupole_coupling_size_MHz": 43.4, "highest_NQR_line_MHz": 11.8}, "Zr4": {"Vzz_1e21_V_per_m2": -6.37, "asymmetry": 0.75, "isotope": "91Zr", "quadrupole_coupling_size_MHz": 27.1, "highest_NQR_line_MHz": 7.47}, "Zr5": {"Vzz_1e21_V_per_m2": 12.6, "asymmetry": 0.29, "isotope": "91Zr", "quadrupole_coupling_size_MHz": 53.4, "highest_NQR_line_MHz": 15.8}, "Zr6": {"Vzz_1e21_V_per_m2": 14.3, "asymmetry": 0.35, "isotope": "91Zr", "quadrupole_coupling_size_MHz": 61.0, "highest_NQR_line_MHz": 17.9}, "Zr7": {"Vzz_1e21_V_per_m2": -8.58, "asymmetry": 0.63, "isotope": "91Zr", "quadrupole_coupling_size_MHz": 36.5, "highest_NQR_line_MHz": 10.3}, "Zr8": {"Vzz_1e21_V_per_m2": 12.8, "asymmetry": 0.8, "isotope": "91Zr", "quadrupole_coupling_size_MHz": 54.5, "highest_NQR_line_MHz": 14.9}, "Zr9": {"Vzz_1e21_V_per_m2": -5.45, "asymmetry": 0.86, "isotope": "91Zr", "quadrupole_coupling_size_MHz": 23.2, "highest_NQR_line_MHz": 6.28}, "Zr10": {"Vzz_1e21_V_per_m2": -4.87, "asymmetry": 0.64, "isotope": "91Zr", "quadrupole_coupling_size_MHz": 20.7, "highest_NQR_line_MHz": 5.82}, "Zr11": {"Vzz_1e21_V_per_m2": -10.7, "asymmetry": 0.66, "isotope": "91Zr", "quadrupole_coupling_size_MHz": 45.4, "highest_NQR_line_MHz": 12.7}, "Zr12": {"Vzz_1e21_V_per_m2": -7.86, "asymmetry": 0.16, "isotope": "91Zr", "quadrupole_coupling_size_MHz": 33.4, "highest_NQR_line_MHz": 9.98}, "Zr13": {"Vzz_1e21_V_per_m2": 13.6, "asymmetry": 0.33, "isotope": "91Zr", "quadrupole_coupling_size_MHz": 57.7, "highest_NQR_line_MHz": 17.0}, "Zr14": {"Vzz_1e21_V_per_m2": 12.8, "asymmetry": 0.36, "isotope": "91Zr", "quadrupole_coupling_size_MHz": 54.3, "highest_NQR_line_MHz": 15.9}, "Zr15": {"Vzz_1e21_V_per_m2": -9.57, "asymmetry": 0.69, "isotope": "91Zr", "quadrupole_coupling_size_MHz": 40.7, "highest_NQR_line_MHz": 11.4}, "Zr16": {"Vzz_1e21_V_per_m2": -8.39, "asymmetry": 0.89, "isotope": "91Zr", "quadrupole_coupling_size_MHz": 35.7, "highest_NQR_line_MHz": 9.61}, "O1": {"Vzz_1e21_V_per_m2": 1.88, "asymmetry": 0.87, "isotope": "17O", "quadrupole_coupling_size_MHz": 1.17, "highest_NQR_line_MHz": 0.315}, "O2": {"Vzz_1e21_V_per_m2": 1.64, "asymmetry": 0.6, "isotope": "17O", "quadrupole_coupling_size_MHz": 1.02, "highest_NQR_line_MHz": 0.288}, "O3": {"Vzz_1e21_V_per_m2": 2.14, "asymmetry": 0.51, "isotope": "17O", "quadrupole_coupling_size_MHz": 1.33, "highest_NQR_line_MHz": 0.38}, "O4": {"Vzz_1e21_V_per_m2": 1.79, "asymmetry": 0.93, "isotope": "17O", "quadrupole_coupling_size_MHz": 1.11, "highest_NQR_line_MHz": 0.296}, "O5": {"Vzz_1e21_V_per_m2": 1.95, "asymmetry": 0.9, "isotope": "17O", "quadrupole_coupling_size_MHz": 1.21, "highest_NQR_line_MHz": 0.325}, "O6": {"Vzz_1e21_V_per_m2": 1.47, "asymmetry": 0.72, "isotope": "17O", "quadrupole_coupling_size_MHz": 0.909, "highest_NQR_line_MHz": 0.252}, "O7": {"Vzz_1e21_V_per_m2": 2.0, "asymmetry": 0.66, "isotope": "17O", "quadrupole_coupling_size_MHz": 1.24, "highest_NQR_line_MHz": 0.346}, "O8": {"Vzz_1e21_V_per_m2": 2.13, "asymmetry": 0.44, "isotope": "17O", "quadrupole_coupling_size_MHz": 1.32, "highest_NQR_line_MHz": 0.382}, "N1": {"Vzz_1e21_V_per_m2": -1.19, "asymmetry": 0.66, "Vzz_axis": "at 62° to its shortest bond (to Zr)", "isotope": "14N", "quadrupole_coupling_size_MHz": 0.588, "highest_NQR_line_MHz": 0.539}, "N2": {"Vzz_1e21_V_per_m2": 1.24, "asymmetry": 0.43, "Vzz_axis": "at 28° to its shortest bond (to Zr)", "isotope": "14N", "quadrupole_coupling_size_MHz": 0.612, "highest_NQR_line_MHz": 0.524}, "N3": {"Vzz_1e21_V_per_m2": -0.98, "asymmetry": 0.82, "Vzz_axis": "at 28° to its shortest bond (to Zr)", "isotope": "14N", "quadrupole_coupling_size_MHz": 0.486, "highest_NQR_line_MHz": 0.464}, "N4": {"Vzz_1e21_V_per_m2": 1.25, "asymmetry": 0.6, "Vzz_axis": "at 72° to its shortest bond (to Zr)", "isotope": "14N", "quadrupole_coupling_size_MHz": 0.619, "highest_NQR_line_MHz": 0.557}, "N5": {"Vzz_1e21_V_per_m2": 1.37, "asymmetry": 0.52, "Vzz_axis": "at 61° to its shortest bond (to Zr)", "isotope": "14N", "quadrupole_coupling_size_MHz": 0.678, "highest_NQR_line_MHz": 0.597}, "N6": {"Vzz_1e21_V_per_m2": -1.14, "asymmetry": 0.95, "Vzz_axis": "at 25° to its shortest bond (to Zr)", "isotope": "14N", "quadrupole_coupling_size_MHz": 0.561, "highest_NQR_line_MHz": 0.554}, "N7": {"Vzz_1e21_V_per_m2": 1.01, "asymmetry": 0.79, "Vzz_axis": "at 24° to its shortest bond (to Zr)", "isotope": "14N", "quadrupole_coupling_size_MHz": 0.501, "highest_NQR_line_MHz": 0.474}, "N8": {"Vzz_1e21_V_per_m2": -1.12, "asymmetry": 0.92, "Vzz_axis": "at 40° to its shortest bond (to Zr)", "isotope": "14N", "quadrupole_coupling_size_MHz": 0.553, "highest_NQR_line_MHz": 0.542}, "N9": {"Vzz_1e21_V_per_m2": 1.45, "asymmetry": 0.63, "Vzz_axis": "at 69° to its shortest bond (to Zr)", "isotope": "14N", "quadrupole_coupling_size_MHz": 0.714, "highest_NQR_line_MHz": 0.649}, "N10": {"Vzz_1e21_V_per_m2": 1.38, "asymmetry": 0.72, "Vzz_axis": "at 64° to its shortest bond (to Zr)", "isotope": "14N", "quadrupole_coupling_size_MHz": 0.684, "highest_NQR_line_MHz": 0.635}, "N11": {"Vzz_1e21_V_per_m2": 1.42, "asymmetry": 0.68, "Vzz_axis": "at 30° to its shortest bond (to Zr)", "isotope": "14N", "quadrupole_coupling_size_MHz": 0.7, "highest_NQR_line_MHz": 0.643}, "N12": {"Vzz_1e21_V_per_m2": -1.34, "asymmetry": 0.58, "Vzz_axis": "at 63° to its shortest bond (to Zr)", "isotope": "14N", "quadrupole_coupling_size_MHz": 0.661, "highest_NQR_line_MHz": 0.592}, "N13": {"Vzz_1e21_V_per_m2": -1.02, "asymmetry": 0.81, "Vzz_axis": "at 42° to its shortest bond (to Zr)", "isotope": "14N", "quadrupole_coupling_size_MHz": 0.505, "highest_NQR_line_MHz": 0.481}, "N14": {"Vzz_1e21_V_per_m2": 1.43, "asymmetry": 0.69, "Vzz_axis": "at 70° to its shortest bond (to Zr)", "isotope": "14N", "quadrupole_coupling_size_MHz": 0.707, "highest_NQR_line_MHz": 0.652}, "N15": {"Vzz_1e21_V_per_m2": -1.29, "asymmetry": 0.25, "Vzz_axis": "at 67° to its shortest bond (to Zr)", "isotope": "14N", "quadrupole_coupling_size_MHz": 0.636, "highest_NQR_line_MHz": 0.517}, "N16": {"Vzz_1e21_V_per_m2": 1.15, "asymmetry": 0.99, "isotope": "14N", "quadrupole_coupling_size_MHz": 0.567, "highest_NQR_line_MHz": 0.565}}}, "ground_state": {"method": "r²SCAN", "program": "dft", "energy_above_hull_meV_per_atom": 0, "magnetic_order": "none"}, "notes_on_the_results": {"notes": ["By Löwdin's projections, N11's p orbital along the axis of Vzz holds 1.41 electrons, and the two across it 1.44 each on average; N14's p orbital along the axis of Vzz holds 1.41 electrons, and the two across it 1.44 each on average; N9's p orbital along the axis of Vzz holds 1.41 electrons, and the two across it 1.45 each on average. These counts move charge from anions to cations, so they compare only between sites with like neighbours, and to about 0.03 electron. In our tests an imbalance of under 0.2 electron followed the gradient poorly.", "Where the asymmetry is near 1, Vzz's sign and axis say little."]}, "run_times": {"this_property": ["r²SCAN single point with electric field gradients (40 atoms, 96 k-points): 46 s on 16 vCPUs (AMD EPYC).", "r²SCAN single point (40 atoms, 96 k-points): 82 s on 16 vCPUs (AMD EPYC).", "Together these used 34 vCPU-minutes."]}}